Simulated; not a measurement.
{"formula": "TiC", "space_group": "Fm-3m", "property": "relaxed structure and ground state", "method": {"name": "vdW-DF3-opt2", "program": "VASP 6.6.1", "in_general": "The crystal is relaxed with density functional theory in VASP, a plane-wave PAW code, using vdW-DF3-opt2, a nonlocal van der Waals functional, with spin. DFT starts from a learned potential's guess (PET-MAD or PET-OMat) where that lies near the starting structure, and from the starting structure too where the guess goes far. A few collinear magnetic orders are tried wherever a moment survives, and the relaxation keeps the starting symmetry unless such an order lowers it. All this is at 0 K, for perfectly ordered crystals, without zero-point energy, spin–orbit coupling or a Hubbard U. VASP gives the energies, forces and stresses, and our own optimiser moves the atoms and the cell, with the stress corrected for the finite cutoff."}, "structure": {"cell": {"a": 4.312}, "sites": [["Ti", "4a", 0, 0, 0], ["C", "4b", 0.5, 0.5, 0.5]], "relaxed_in": "vdW-DF3-opt2", "starting_structure": "a measured one from the Crystallography Open Database", "before_relaxation": {"space_group": "Fm-3m", "cell": {"a": 4.328}, "sites": [["Ti", "4a", 0, 0, 0], ["C", "4b", 0.5, 0.5, 0.5]]}}, "values": {"volume_Å3_per_atom": 10.02, "density_g_per_cm3": 4.96, "formation_energy_eV_per_atom": -0.941, "band_gap_eV": 0.0, "magnetic_order": "none"}, "measured": ["Measured at an unlisted temperature: a = 4.328 Å (Acta Chemica Scandinavica A 32, 89, 1978; COD 9012564). The relaxed volume is 1.1% smaller."], "notes_on_the_results": {"notes": ["Relaxed TiC: space group Fm-3m, 2 atoms in the primitive cell, 10.02 Å³ per atom, 4.96 g/cm³", "Neighbours: Ti has 6 C at 2.16 Å and 12 Ti at 3.05 Å [TiC₆ octahedron]. C has 6 Ti at 2.16 Å.", "Formation energy: −0.941 eV per atom, from ω-Ti (space group P6/mmm; vdW-DF3-opt2 puts this form 12 meV per atom lower than hcp Ti) and graphite (space group P6_3/mmc).", "Magnetism: no moments. No lower state came from starting with parallel spins.", "Band gap (vdW-DF3-opt2): none, so it is a metal. Its electrons could fill whole bands, but these overlap the next by at least 1.07 eV. The density of states at the Fermi level, averaged over about 0.1 eV, is 0.15 per eV per atom."]}, "run_times": {"this_calculation": ["VASP, vdW-DF3-opt2 single point, 3 runs (2 atoms, light settings): from 12 s (2,000 k-points, spin-polarised) to 18 s (6×6×6 k-mesh, spin-polarised) on 16 vCPUs (AMD EPYC), summing to 42 s.", "The learned potential PET-OMat, finite-difference Hessian to precondition DFT's relaxation, 2 runs (2 atoms): 9 s each on 4 vCPUs (AMD EPYC).", "VASP, vdW-DF3-opt2 relaxation, 2 runs (2 atoms, 3 steps): 52 s (5,488 k-points) and 54 s (13×13×13 k-mesh) on 16 vCPUs (AMD EPYC).", "VASP, vdW-DF3-opt2 single point with band energies (2 atoms, 13×13×13 k-mesh, bands at 177 k-points): 19 s on 16 vCPUs (AMD EPYC).", "Together these used 46 vCPU-minutes."]}}